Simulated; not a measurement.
{"formula": "Bi2NpMoO8", "space_group": "Cmmm", "property": "band gap", "method": {"name": "HSE06, without phonons or spin–orbit coupling", "program": "dft", "known_error": "We have no test on such magnets, and in our tests on four magnetic dioxides of actinides HSE06 missed the measured gap by 0.3 eV on average."}, "notes": ["Whether the gap is direct is judged in the zone of the magnetic cell, which is twice as large as the crystal's primitive cell and folds its bands.", "Spin–orbit coupling, which is left out, splits a partly filled f shell, and may change this gap markedly.", "The remaining notes are on the crystal's structure and ground state.", "A partly filled 5f shell has several states in r²SCAN, and a calculation can end in one that is up to 0.1 eV per atom above the lowest, with another gap and another ranking of the magnetic orders.", "The ground state's moments on neptunium are the spins alone, without the orbital moments that spin–orbit coupling brings. The real moments on neptunium, and their order, may be quite different, or they may vanish.", "r²SCAN puts the filled 5f levels of neptunium too high and the empty ones too low, so the real gap may be much wider than r²SCAN's, as it was by 1.5 to 2 eV in our tests of three dioxides.", "r²SCAN can choose the wrong magnetic order, or give one to a crystal that really has none."], "caution": "Some of these results are doubtful; see the notes after them.", "values": {"band_gap_eV": 1.51, "gap_type": "indirect, but nearly direct", "least_direct_gap_eV": 1.52, "band_gap_with_spin_orbit_eV": null}, "structure": {"cell": {"a": 7.305, "b": 7.289, "c": 6.749}, "sites": [["Bi", "4k", 0, 0, 0.2561], ["Np", "2b", 0.5, 0, 0], ["Mo", "2c", 0.5, 0, 0.5], ["O", "4g", 0.1967, 0, 0], ["O", "4h", 0.246, 0, 0.5], ["O", "8n", 0, 0.323, 0.2781]], "relaxed_in": "r²SCAN", "starting_structure": "a calculated one from the Alexandria database"}, "ground_state": {"method": "r²SCAN", "program": "dft", "energy_above_hull_meV_per_atom": 178, "band_gap_eV": 0.41, "band_gap_with_spin_orbit_eV": 0.32, "magnetic_order": "antiferromagnetic"}, "notes_on_the_results": {"notes": ["HSE06's state is the lower of two that were found with the d or f orbitals filled differently, by 10 meV per atom.", "HSE06 with spin–orbit coupling isn't set up here for magnets. The change that the coupling makes in r²SCAN would leave a gap of 1.42 eV, but what it does to this partly filled shell there needn't hold in HSE06.", "The remaining notes are on the crystal's structure and ground state.", "Against the structure on which the magnetic orders were first compared, the lowest one's relaxation strains the crystal by up to 2.1% and shifts atoms by up to 0.11 Å."]}, "run_times": {"this_property": ["HSE06 single point with band energies, 2 runs (24 atoms, 24 k-points, bands at 4 k-points, spin-polarised): 8.1 to 8.4 min each on 16 vCPUs (Intel Xeon).", "PBEsol+U single point, 2 runs (24 atoms, 8 k-points, spin-polarised): 20 to 66 s each on 4 vCPUs (Intel Xeon).", "PBEsol+U single point (24 atoms, 8 k-points, spin-polarised): 83 s on 16 vCPUs (Intel Xeon).", "PBEsol+U search for the lowest filling of the orbitals (24 atoms, 8 k-points, spin-polarised, light settings): 4.5 min on 4 vCPUs (Intel Xeon).", "Together these used 5.2 vCPU-hours."]}}